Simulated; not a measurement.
{"formula": "SrCa3Te4", "space_group": "Cmmm", "property": "point defect", "of": {"defect": "interstitial H"}, "method": {"name": "r²SCAN+rVV10 supercell at one k-point, searched from several starting structures in PBEsol, corrected for its size, and set against HSE06's band edges", "program": "VASP 6.6.1, with our DFT code for the band edges and the permittivity, and pydefect 0.10.1 for the correction", "known_error": "Hydrogen's levels were 0.07 eV from measured ones on average in eight semiconductors; formation energies were 0.5 eV off for Schottky and Frenkel pairs, nearly all in halides, and a like calculation of neutral oxygen vacancies was 0.8 eV off."}, "notes": ["Charges from +1 to −1 were calculated, in a supercell of 48 atoms whose images lie 12.0 Å apart. There, at one mean-value k-point, away from Γ, VASP relaxed twelve defect structures with PBEsol, and then, with r²SCAN+rVV10, the best at each charge that the defect held. A relaxation stops, often at its first step in the second functional, once it is predicted to gain under 4 meV more in the first or 8 meV in the second, and that gain is counted. One that runs out of steps may have up to 50 meV left. The size correction (after Kumagai and Oba) uses a static permittivity of 11.2.", "H₂ is taken as no richer than at 1000 K and 1 bar, and all else is at 0 K.", "Only its likeliest places were calculated, so a lower one may have been missed. Only the nearest neighbours are listed, so longer bonds may be left out.", "The remaining notes are on the crystal's structure and ground state.", "The gap in r²SCAN+rVV10 is typically 20 to 30% too narrow, by our tests.", "With spin–orbit coupling a gap in r²SCAN+rVV10 is usually too narrow, so it needn't be nearer the real one than the gap without."], "structure": {"cell": {"a": 9.095, "b": 12.858, "c": 4.545}, "sites": [["Sr", "2a", 0, 0, 0], ["Ca", "2b", 0.5, 0, 0], ["Ca", "4f", 0.25, 0.25, 0.5], ["Te", "4h", 0.2586, 0, 0.5], ["Te", "4i", 0, 0.2543, 0]], "relaxed_in": "r²SCAN+rVV10", "starting_structure": "a calculated one from the Alexandria database"}, "values": {"host_band_gap_eV": 2.31, "stable_charges": [1, -1], "transition_levels": [{"charges": "+1/-1", "above_valence_band_eV": 1.01, "below_conduction_band_eV": 1.31}], "formation_energy_with_fermi_level_at_valence_band_top_eV": {"+1": 1.1, "-1": 3.12}, "formation_energy_with_fermi_level_in_mid_gap_eV": 1.96, "growth_for_these_energies": {"favours_the_defect": "most", "chemical_potentials_from_elements_at_0_K_eV": {"H": -0.71}, "in_equilibrium_with": ["H₂ gas at 1000 K and 1 bar"]}}, "ground_state": {"method": "r²SCAN+rVV10", "program": "our DFT code", "energy_above_hull_meV_per_atom": 9, "magnetic_order": "none"}, "notes_on_the_results": {"notes": ["Aligned by the mean electrostatic potential, HSE06's valence-band top lies 0.24 eV below r²SCAN+rVV10's, and its conduction-band bottom 0.16 eV above r²SCAN+rVV10's, whose gap is 1.91 eV with the supercell's settings. These values leave out spin–orbit coupling, which narrows the ground state's gap by 0.27 eV. Unless it is said below, a deep level stays put while those edges move, so its depth changes by that edge's shift.", "The level (+1/−1) takes more than one electron at once (negative U), and there the charge 0 lies 0.22 eV higher with its hole self-trapped (and its self-interaction taken out).", "At a charge of +1, it has 1 Te at 1.79 Å. At a charge of −1, it has 2 Ca at 2.37 Å and 2 Sr at 2.55 Å.", "The following capture's numbers are only for information, and aren't settled, since one of its two states is never stable. At a charge of 0 the defect can capture an electron from the conduction-band bottom, which frees 1.52 eV. The atoms then move, by 4.8 amu^½ Å in mass-weighted distance, and give 0.78 eV to phonons, so the emission peaks at 0.75 eV. Of that relaxation, 0.13 eV is the correction for the cell's size, mostly for the ions' polarisation beyond it. The motion and its forces are only those within the cell. By the forces that set off that motion, the phonons' mean energy is 49 meV, and so the Huang–Rhys factor is 16. That makes the band 0.46 eV wide at half its height in the cold, and 0.53 eV at 300 K. The two states' parabolas cross 0.18 eV up, which is the classical barrier to capture without light. Any error in HSE06's gap passes into these energies. This capture is at the level (0/−1), 0.79 eV above the valence-band top and 1.52 eV below the conduction-band bottom. That isn't among the levels above, since the state at a charge of 0 misses being stable by 0.22 eV where it comes nearest. In that state the hole traps itself. 30% of its orbital is on one Te, with 25% on one H and 7% on another Te, up to 4.8 Å away. The first Te's 5 bonds to Ca, of 3.10 to 3.20 Å, lengthen by 0.06 Å, and its bond to Sr, of 3.27 Å, lengthens by 0.03 Å. Of the atoms that hold it, one H and one Te close from 3.04 to 2.48 Å.", "With the Fermi level at the valence-band top, the formation energy is 2.33 eV at a charge of 0. By these runs that charge is never stable."]}, "run_times": {"this_property": ["Our DFT code, r²SCAN single point, 2 runs (8 atoms): 9 s (32 k-points) and 18 s (128 k-points) on 4 vCPUs (AMD EPYC).", "Our DFT code, r²SCAN single point with band energies, 2 runs (8 atoms, 32 k-points): 10 s (bands at 15 k-points) and 16 s (bands at 63 k-points) on 4 vCPUs (AMD EPYC).", "Our DFT code, HSE06 single point with band energies (8 atoms, 45 k-points, bands at 1 k-point): 47 s on 16 vCPUs (Intel Xeon).", "Our DFT code, r²SCAN single point with band energies (8 atoms, 105 k-points, bands at 4 k-points): 10 s on 4 vCPUs (Intel Xeon).", "Our DFT code, r²SCAN DFPT Γ-point phonons, permittivity and Born charges with their ground state (8 atoms, 54 k-points, further k-points of its own for the field's response): 1.9 min on 16 vCPUs (Intel Xeon).", "pydefect, finite-size charge corrections, 19 runs: 1 to 2 s each on 4 vCPUs, summing to 35 s.", "Its runs, timed or not, include those on the perfect crystal, and any on an element, but not those behind its hull of competing phases."]}}